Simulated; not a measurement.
{"what": "The least recoil energy that knocks O off a surface, as in sputtering and in the ion step of plasma atomic layer etching", "surface": "TiN(111), with a full layer of O in the places of the next N", "kick": "It's given to the O atom, along the outward normal.", "series": "Other records change the material, its ending, the modifier, its coverage, the kicked atoms or the angle.", "method": "Born–Oppenheimer molecular dynamics in plane-wave PAW DFT, with r²SCAN in VASP, a cutoff of 400 eV and no dipole correction. It has a shifted 2×2 mesh, Gaussian smearing of 0.2 eV, whose free energy it follows, and the PAW files N, O and Ti_pv.", "search": "The kicked atoms are given one common velocity, and the rest start still, at 0 K. Velocity Verlet moves them on VASP's forces, with no thermostat and a time step that keeps each move under about 0.1 Å. As bonds stretch, the electrons are solved again from spin-polarised starts, and a lower state is taken. A trial near the threshold then goes back to about where that state became the lower. The energy that it still gains is added to the outward motion of the kicked atoms and their ligands. A trial ends once the leading atom has turned back, or has come clear, with whatever it carries, by 2.5 Å more than the covalent radii's sum and at least 4 Å, or by 0.8 Å less once it's over the whole slab and pulled by under 0.2 eV/Å. One that does neither in 1.6 ps or 700 steps, or that nears the slab's next image, counts as not leaving. One that is clear counts as leaving if it has energy to spare. That is its kinetic energy along the normal, less the binding that remains and the numerical drift of the total energy, of which a hot molecule, or one with atoms that weren't kicked, is charged only its rise's share. The binding comes from the slab and the fragment calculated apart, each neutral and as it stands. Kicks are tried until one that takes it off and one that doesn't lie within 6%. That assumes that a stronger kick never does less, which can fail where the atom runs into others or can take them with it. Where that seemed likely, a weaker kick was tried too.", "limits": "This is one site and one direction, and counts only the first flight. What leaves is taken to be neutral, and the electrons stay in their lowest state that was found. Their total spin is free to change, which a real flight may be too quick for, and would then cost more. There are no vibrations, which would spread the threshold, and no spin–orbit coupling, which would lower it for a heavy open-shell atom. It isn't the ion energy at which sputtering begins, since an ion passes on only part of its energy, and that has to be turned outwards.", "check_against_measurements": "Three thresholds in r²SCAN were checked against electron-beam damage. A threshold's largest part is the energy to free an atom, which was checked by 24 elements' cohesive energies, without zero-point or spin–orbit terms. In r²SCAN those are a mean of 0.36 eV (6%) off, and the differences between elements 0.51 eV (25%), of which 94% have the right sign. The three thresholds meet the marks that were set beforehand, and those differences miss theirs, of 20%. Neither check has a surface of this sort, so it's unchecked.", "slab": "Ti₄₈N₃₆O₂₄, over 93 Å². The slab was cut from the bulk crystal, with 7 atomic layers, of which 4 are Ti. The lowest 3 are held at the bulk's places. A held layer of O covers its back. The full, ordered layer is an idealised ending. Its lattice is r²SCAN+rVV10's, from our DFT code. Its free atoms were relaxed in r²SCAN in VASP, to a largest force of 0.03 eV/Å.", "threshold_in_r²SCAN": {"eV": 8.76, "between_eV": [8.579, 9.051], "found": "where the spare energy vanishes, by interpolation", "the_O_leaves_just_above_it_as": "O", "ratio_to_the_frozen_removal_energy": 1.07}, "the_kicked_atoms": {"about": "In r²SCAN, before the kick. Bonds are judged by distance, up to 1.25 times the covalent radii's sum, but none is counted between a compound's cations, and only one for an H on a non-metal. Bader's charges scatter by about 0.1 e between like atoms.", "kicked_mass_Da": 16.0, "depth_of_the_O_under_the_highest_atom_Å": 0.0, "bonds_to_the_rest_Å": {"O–Ti": [1.95, 1.95, 1.97]}, "Bader_charges_e": {"the_kicked_O": -1.14, "mean_of_the_atoms_that_hold_it": {"Ti": 2.02}}}, "frozen_removal_energy": {"about": "The energy to take the kicked atoms far away with every atom frozen, theirs and the slab's, as single points on the r²SCAN structure. The slab and the free atoms are each neutral, and each the lowest that a few starting spins led to. The other methods start from r²SCAN's electronic states, and only rVV10 has long-range dispersion. Nothing relaxes, so it's more than a desorption energy.", "eV": {"r²SCAN": 8.16, "r²SCAN+rVV10": 8.28, "PBEsol": 8.52, "RPBE": 7.48}, "the_methods": "agree that it costs energy", "spread_eV": 1.04, "spread_%_of_r²SCAN's": 12.7, "moments_in_r²SCAN_μB": {"free O": 2, "the slab that is left": 0.02}}, "trials_in_r²SCAN": [{"kick_eV": 8.579, "outcome": "O comes clear, but would fall back", "after_fs": 92, "steps_calculated": 47, "highest_rise_Å": 2.84, "kinetic_energy_along_the_normal_eV": 0.02, "binding_that_remains_eV": 0.19, "spare_eV": -0.21, "drift_of_the_total_energy_%_of_the_kick": 0.4}, {"kick_eV": 9.051, "outcome": "O leaves", "after_fs": 62, "steps_calculated": 38, "highest_rise_Å": 3.01, "kinetic_energy_along_the_normal_eV": 0.55, "binding_that_remains_eV": 0.12, "spare_eV": 0.34, "gained_by_changes_of_spin_state_eV": 0.07, "drift_of_the_total_energy_%_of_the_kick": 1.0}, {"kick_eV": 11.73, "outcome": "O leaves", "after_fs": 42, "steps_calculated": 40, "highest_rise_Å": 3.3, "kinetic_energy_along_the_normal_eV": 3.24, "binding_that_remains_eV": 0.08, "spare_eV": 3.16, "gained_by_changes_of_spin_state_eV": 0.12, "drift_of_the_total_energy_%_of_the_kick": -0.1}], "the_slowest_flight_that_left": {"about": "In r²SCAN, after the kick of 9.051 eV. The rise, the kinetic energy and the pull are along the normal, for the centre of mass of the kicked atoms with any ligands that hung on them, less any that have broken away. Their moment is that within the PAW spheres, which hold only part of it.", "columns": ["fs", "rise_Å", "kinetic_energy_eV", "the_cell's_potential_energy_eV", "pull_back_eV_per_Å", "moment_μB"], "rows": [[5.31, 0.54, 7.43, 1.63, 5.31, 0.0], [11.63, 1.06, 4.32, 4.65, 5.84, 0.0], [18.72, 1.5, 2.44, 6.44, 2.57, 0.92], [30.02, 2.03, 1.32, 7.6, 1.6, 1.16], [45.36, 2.55, 0.73, 8.19, 0.71, 1.36], [62.21, 3.01, 0.55, 8.38, 0.11, 1.46]], "hardest_pull_eV_per_Å": 6.11, "at_a_rise_of_Å": 0.89, "as_O_comes_clear": {"angle_from_the_normal_deg": 4, "kinetic_energy_of_its_sideways_motion_eV": 0.0, "kinetic_energy_of_the_slab_eV": 0.21, "largest_move_of_an_atom_of_the_slab_Å": 0.14}}, "least_energy_of_a_particle_that_could_give_the_kick": {"about": "By the kinematics of one elastic head-on collision, from the r²SCAN threshold. They hold only for one direct hit from behind the atom, as by an electron that has crossed a thin foil, and aren't thresholds for a plasma's ions.", "an_ion_eV": {"He": 13.7, "Ne": 8.88, "Ar": 10.7, "Kr": 16.3, "Xe": 22.6}, "an_electron_keV": 60.3}, "tests_of_the_method": {"The frozen removal energy in r²SCAN on a shifted 3×3 mesh": {"eV": 8.16, "difference_eV": 0.0, "difference_%": 0.0}}, "structure": {"about": "In Å, with atoms counted from 0.", "cell": [[10.347, 0.0, 0.0], [-5.174, 8.961, 0.0], [0.0, 0.0, 23.2]], "symbols": ["Ti", "Ti", "Ti", "Ti", "Ti", "Ti", "Ti", "Ti", "Ti", "Ti", "Ti", "Ti", "N", "N", "N", "N", "N", "N", "N", "N", "N", "N", "N", "N", "Ti", "Ti", "Ti", "Ti", "Ti", "Ti", "Ti", "Ti", "Ti", "Ti", "Ti", "Ti", "N", "N", "N", "N", "N", "N", "N", "N", "N", "N", "N", "N", "Ti", "Ti", "Ti", "Ti", "Ti", "Ti", "Ti", "Ti", "Ti", "Ti", "Ti", "Ti", "N", "N", "N", "N", "N", "N", "N", "N", "N", "N", "N", "N", "Ti", "Ti", "Ti", "Ti", "Ti", "Ti", "Ti", "Ti", "Ti", "Ti", "Ti", "Ti", "O", "O", "O", "O", "O", "O", "O", "O", "O", "O", "O", "O", "O", "O", "O", "O", "O", "O", "O", "O", "O", "O", "O", "O"], "positions": [[-1.725, 2.987, 2.95], [-1.725, 5.974, 2.95], [-4.312, 7.468, 2.95], [0.862, 1.494, 2.95], [0.862, 4.481, 2.95], [3.449, 0.0, 2.95], [3.449, 2.987, 2.95], [3.449, 5.974, 2.95], [0.862, 7.468, 2.95], [6.036, 1.494, 2.95], [6.036, 4.481, 2.95], [8.623, 0.0, 2.95], [0.0, 2.987, 4.17], [0.0, 5.974, 4.17], [-2.587, 7.468, 4.17], [2.587, 1.494, 4.17], [2.587, 4.481, 4.17], [5.174, 0.0, 4.17], [5.174, 2.987, 4.17], [5.174, 5.974, 4.17], [2.587, 7.468, 4.17], [7.761, 1.494, 4.17], [-2.587, 4.481, 4.17], [0.0, 0.0, 4.17], [-0.862, 1.494, 5.389], [-0.862, 4.481, 5.389], [-3.449, 5.974, 5.389], [1.725, 0.0, 5.389], [1.725, 2.987, 5.389], [-0.862, 7.468, 5.389], [4.312, 1.494, 5.389], [4.312, 4.481, 5.389], [1.725, 5.974, 5.389], [6.898, 0.0, 5.389], [6.898, 2.987, 5.389], [4.312, 7.468, 5.389], [0.863, 1.494, 6.621], [0.863, 4.481, 6.621], [-1.724, 5.975, 6.621], [3.449, 0.0, 6.621], [3.449, 2.987, 6.621], [0.863, 7.468, 6.621], [6.036, 1.494, 6.621], [6.036, 4.481, 6.621], [3.45, 5.974, 6.621], [8.623, 0.0, 6.621], [-1.724, 2.988, 6.621], [-4.311, 7.468, 6.621], [0.0, 0.0, 7.839], [0.0, 2.987, 7.839], [-2.587, 4.48, 7.839], [-2.587, 7.467, 7.839], [2.586, 1.493, 7.839], [0.0, 5.974, 7.839], [5.173, 0.0, 7.839], [5.174, 2.987, 7.839], [2.587, 4.48, 7.839], [2.587, 7.467, 7.839], [7.76, 1.493, 7.839], [5.174, 5.974, 7.839], [1.725, 0.0, 9.087], [1.725, 2.987, 9.087], [-0.862, 4.481, 9.087], [-0.862, 7.468, 9.087], [4.312, 1.493, 9.087], [1.725, 5.974, 9.087], [6.898, 0.0, 9.087], [6.898, 2.987, 9.087], [4.312, 4.481, 9.087], [4.311, 7.468, 9.087], [-0.862, 1.494, 9.087], [-3.449, 5.974, 9.087], [6.042, 7.477, 10.335], [0.868, 1.503, 10.335], [8.629, 2.997, 10.336], [-1.719, 5.984, 10.335], [-1.719, 8.971, 10.335], [0.868, 4.49, 10.335], [0.868, 7.478, 10.336], [6.042, 1.504, 10.336], [3.455, 2.997, 10.335], [3.455, 5.984, 10.336], [3.455, 8.971, 10.336], [6.042, 4.491, 10.335], [-2.589, 7.464, 11.268], [2.585, 1.49, 11.268], [-0.002, 2.983, 11.268], [-0.002, 5.971, 11.268], [5.172, -0.004, 11.268], [2.585, 4.477, 11.268], [2.585, 7.464, 11.268], [7.758, 1.49, 11.268], [5.172, 2.983, 11.268], [5.171, 5.97, 11.268], [-0.003, -0.004, 11.268], [-2.589, 4.477, 11.268], [6.898, 2.987, 2.0], [6.898, 0.0, 2.0], [4.312, 7.468, 2.0], [4.312, 4.481, 2.0], [4.312, 1.494, 2.0], [1.725, 5.974, 2.0], [1.725, 2.987, 2.0], [1.725, 0.0, 2.0], [-0.862, 7.468, 2.0], [-0.862, 4.481, 2.0], [-0.862, 1.494, 2.0], [-3.449, 5.974, 2.0]], "held_atoms": [0, 1, 2, 3, 4, 5, 6, 7, 8, 9, 10, 11, 12, 13, 14, 15, 16, 17, 18, 19, 20, 21, 22, 23, 24, 25, 26, 27, 28, 29, 30, 31, 32, 33, 34, 35, 96, 97, 98, 99, 100, 101, 102, 103, 104, 105, 106, 107], "kicked_atoms": [84], "direction_of_the_kick": [0, 0, 1], "moves_of_over_0.2_Å_by_the_end_of_the_trial_at_9.051_eV": {"O 84": [-0.04, -0.06, 3.01]}}, "run_times": ["r²SCAN relaxation in VASP (108 atoms): 2,317 s on 32 vCPUs (AMD EPYC).", "single point in VASP (r²SCAN), 7 runs (107 to 108 atoms): 428 to 2,405 s each on 32 vCPUs (AMD EPYC, Intel Xeon).", "single points of a free atom or molecule in VASP, in several spin states (r²SCAN) (1 atoms): 37 s on 16 vCPUs (AMD EPYC).", "a leg of a r²SCAN trajectory in VASP, 16 runs (108 atoms): 4,702 to 12,166 s each on 32 vCPUs (AMD EPYC, Intel Xeon).", "single points in VASP (r²SCAN, r²SCAN+rVV10, PBEsol, RPBE), 2 runs (107 to 108 atoms): 682 to 1,009 s each on 32 vCPUs (AMD EPYC).", "single points of a free atom or molecule in VASP, in several spin states (r²SCAN, r²SCAN+rVV10, PBEsol, RPBE) (1 atoms): 45 s on 16 vCPUs (AMD EPYC).", "r²SCAN single point in VASP, with Bader's charges by critic2 (108 atoms): 552 s on 32 vCPUs (AMD EPYC)."]}